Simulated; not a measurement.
{"molecule": "ClO2F", "what": "The cross section and rate for the ionisation of fluorodioxochlorine by electrons, with its polarisability, in the gas", "formula": "ClFO2", "about": "Each species is calculated as one molecule in vacuum, in its lowest form found. Molecules are chosen to fill series, and some have never been made.", "series": ["The ions of MO2F, in the gas", "The ions of ClOₙF, in the gas"], "method": {"structure": "The lowest form found of the neutral, a singlet, from starts that the learned potential OrbMol-v2 proposed. It was relaxed in ωB97X-D3(BJ), in PySCF.", "cross_section": "The binary-encounter-Bethe (BEB) model of Kim and Rudd (Phys. Rev. A 50, 3954), a formula with no fitted constant, on the binding and kinetic energies of Hartree–Fock orbitals from PySCF 2.15.1. Those are in def2-TZVP. The level with the largest share (98%) of the orbital that ωB97X-D3(BJ)'s ion lacks is moved to ωB97M-V's vertical ionisation energy, as is any that lies above that, and the others keep Hartree–Fock's energies, which are often too deep. The rates depend strongly on those levels, so they're rougher than the peak. It's the total over all the ions that a collision gives, but leaves out excitation followed by autoionisation. Orbitals of like energies are listed together. Atoms beyond Ne have that basis uncontracted, and SBKJC core potentials, after Huo and Kim (Chem. Phys. Lett. 319, 576). Ionisation from those cores is left out.", "on_G₀W₀'s_levels": "The same sum, on ωB97X-D3(BJ)'s orbitals in that basis, with their binding energies from PySCF's G₀W₀ (density-fitted, by analytic continuation), and with no level moved. Each estimates a band of the photoelectron spectrum, without spin–orbit coupling, though beyond about 20 eV a real band often breaks up into satellites. Levels that DFT puts deeper than 40 eV only keep DFT's energies, and are marked so. A level's make-up is Löwdin's, in the free atoms' orbitals.", "dipole_and_polarisability": "ωB97M-V without its VV10 term, in PySCF, with all electrons in x2c-TZVPPall and diffuse functions. The polarisability is the electronic part alone, from the dipole in small static fields."}, "checks_against_measurements": ["On 13 measured peak cross sections of main-group molecules (etchants, CO2 and halides of Si, Ga, Ge and Sn), BEB on Hartree–Fock's levels is off by a mean of 1.54 Å² (20.6%), and it misses the limits that were set beforehand (20% in values, 50% in their differences, and 85% of those with the right sign). Its mean signed error is -9.8%, and its largest is 3.71 Å². Its differences between related molecules are 38% off, and 10 of the 11 that are clearly not zero have the right sign. On those 13, BEB on G₀W₀'s levels is off by 22.7%, and misses the limits too. On 7 more (alcohols, oxides of nitrogen and C2H2), which are too few to judge, the two are off by 12.5% and 20.6%, or 16.1% and 19.5% with a rough value for SiMe4.", "The rates, and the cross sections away from the peak, aren't checked.", "On 240 measured photoelectron bands up to 20 eV, of 50 small closed-shell molecules with no metal (matched in order), G₀W₀ is off by a mean of 0.24 eV (1.6%) and at most 1.0 eV, which passes the limit of 3% that was set beforehand. On 58 measured first bands of closed shells, many with heavy atoms, G₀W₀ is off by a mean of 0.15 eV (1.3%) and at most 0.5 eV, which passes the limit of 3% that was set beforehand. Radicals' aren't checked.", "On 16 measured polarisabilities (of hydrides, halides, three metallocenes and OsO4), ωB97M-V is off by a mean of 0.31 Å³ (3.6%), which passes the limit of 6% that was set beforehand, as do its trends. It had no case like this one, so this counts as unchecked."], "vertical_ionisation_energy_eV": {"ωB97M-V": 12.96, "PBE0-D3(BJ)": 12.84, "r²SCAN-D4": 12.64, "B2GP-PLYP-D3(BJ)": 13.01, "CCSD(T)": 12.94}, "Hartree–Fock_orbitals_[binding_eV,kinetic_eV,electrons]": [[14.1, 63.1, 2, "moved to the ionisation energy"], [15.0, 68.0, 2], [15.7, 64.7, 2], [16.5, 67.9, 2], [18.9, 79.7, 4], [21.1, 64.4, 2], [21.9, 53.5, 2], [22.8, 50.7, 2], [28.1, 58.0, 2], [39.9, 71.2, 2], [43.0, 82.9, 2], [46.1, 65.6, 2], [562.0, 794.5, 4], [717.1, 1013.5, 2]], "BEB_cross_section_Å²": {"15 eV": 0.0958, "20 eV": 0.732, "30 eV": 2.42, "50 eV": 4.42, "70 eV": 5.29, "100 eV": 5.67, "200 eV": 5.15, "500 eV": 3.35, "1000 eV": 2.12}, "its_peak": {"eV": 110, "Å²": 5.69}, "BEB_rate_coefficient_for_Maxwellian_electrons_m³_per_s": {"kT = 2 eV": {"value": 1.9e-17, "with_the_methods'_highest_and_lowest_ionisation_energies": [1.8e-17, 2.1e-17]}, "kT = 3 eV": {"value": 2.7e-16, "with_the_methods'_highest_and_lowest_ionisation_energies": [2.7e-16, 2.9e-16]}, "kT = 5 eV": {"value": 2.9e-15, "with_the_methods'_highest_and_lowest_ionisation_energies": [2.9e-15, 3e-15]}, "kT = 10 eV": {"value": 2.3e-14, "with_the_methods'_highest_and_lowest_ionisation_energies": [2.3e-14, 2.4e-14]}}, "on_G₀W₀'s_levels": {"G₀W₀_levels_[binding_eV,kinetic_eV,electrons,make-up]": [[12.9, 66.2, 2, "60% O 2p"], [13.6, 73.0, 2, "84% O 2p"], [14.1, 67.1, 2, "90% O 2p"], [15.1, 75.3, 2, "48% O 2p, 45% F 2p"], [16.0, 78.3, 2, "72% F 2p, 25% O 2p"], [16.4, 76.9, 2, "72% F 2p, 25% O 2p"], [18.9, 64.6, 2, "54% O 2p, 24% O 2s"], [19.6, 52.7, 2, "43% O 2p, 31% Cl 3p"], [20.5, 49.9, 2, "42% Cl 3p, 24% F 2p"], [24.5, 61.0, 2, "32% O 2s, 25% Cl 3s"], [34.1, 71.5, 2, "64% O 2s, 28% Cl 3p"], [36.7, 93.7, 2, "65% F 2s"], [39.5, 52.1, 2, "37% Cl 3s, 26% O 2s"], [525.2, 793.8, 4, "100% O 1s", "DFT's"], [674.8, 1012.9, 2, "100% F 1s", "DFT's"]], "BEB_cross_section_Å²": {"15 eV": 0.179, "20 eV": 1.13, "30 eV": 3.19, "50 eV": 5.44, "70 eV": 6.35, "100 eV": 6.7, "200 eV": 5.96, "500 eV": 3.83, "1000 eV": 2.41}, "its_peak": {"eV": 104, "Å²": 6.7}, "BEB_rate_coefficient_for_Maxwellian_electrons_m³_per_s": {"kT = 2 eV": 3e-17, "kT = 3 eV": 4.2e-16, "kT = 5 eV": 4.2e-15, "kT = 10 eV": 3.1e-14}, "agreement": "Its first level, at 12.94 eV, is within 1% of ωB97M-V's vertical ionisation energy. Its peak is 18% above that on Hartree–Fock's levels, and its rate at kT = 3 eV is 54% above theirs."}, "in_ωB97M-V": {"dipole_moment_D": 1.79, "mean_polarisability_Å³": 4.19}, "atoms_in_ωB97X-D3(BJ)_Å": "Cl 0.000 0.000 0.000; O -0.804 0.697 0.935; O 0.030 0.580 -1.293; F 1.539 0.342 0.558", "run_times": ["ωB97X-D3(BJ) relaxations of a neutral species, with its vibrations, and its single points in four functionals and with spin–orbit coupling, and its ions at that structure, its Hartree–Fock orbitals and its dipole in small fields, in PySCF (4 atoms): 199 s on 4 vCPUs (Intel Xeon).", "ωB97X-D3(BJ) single points of a neutral and its cation, with the neutral's Hartree–Fock orbitals and G0W0 levels, in PySCF (4 atoms): 26 s on 4 vCPUs (AMD EPYC)."]}